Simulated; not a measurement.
{"formula": "TaFeRuGa", "space_group": "F-43m", "property": "lattice thermal conductivity", "of": {"temperature_K": 600}, "method": {"name": "the phonons' Boltzmann equation with three-phonon, four-phonon and isotope scattering, and wave-like tunnelling between branches, on forces from r²SCAN", "program": "The DFT code, phono3py 4.13 and FourPhonon 1.3, with our own scripts for the force constants", "known_error": "In our test of r²SCAN near 300 K on 44 crystals that are bonded in three dimensions, it lay typically 13% above single crystals' measured values and 50% above polycrystals', and one in ten was off by a factor of 2."}, "notes": ["Fe and Ru are ordered here on sites with like surroundings, over which a real sample may mix them at random. The conductivity is the ordered model's. Scattering by disorder is left out, so the disordered alloy's may be several times lower, above all where it mixes unlike masses.", "The conductivity is a mean over directions, for the perfect lattice as it is at 0 K, whether or not that survives to this temperature.", "The force constants were fitted to the forces in 84 randomly displaced supercells, without the long-range forces of Born charges, for which the crystal's gap in r²SCAN is too narrow.", "The strongest bonds set the cubic forces' share, which says little of a loosely held atom.", "The carriers' medians are weighted by the heat that each mode carries, and that of the free path needn't be the product of the other two. These medians follow whichever modes still carry the heat, so more scattering can raise them.", "Branches are counted from the lowest at each wavevector.", "The phonons' mesh has 3,375 wavevectors, and a listed mode's share of the heat is that of all its equivalent wavevectors together. The modes nearest Γ also stand for the longer waves that the mesh misses, so their shares, and those of the lowest frequencies, depend on the mesh.", "Tunnelling between branches is in the conductivity, and is left out of the shares of the heat and of the medians.", "The grains' walls are taken to scatter every phonon.", "Wavevectors q are in the reciprocal axes of the conventional cell.", "The values leave out spin–orbit coupling.", "The remaining notes are on the crystal's structure and ground state.", "r²SCAN puts the magnetic metals Cr, Fe and Co too low in energy beside many of their compounds, so one that has been made can seem unstable, most of all where that element is among its competing phases.", "In an intermetallic compound, boride, carbide or silicide of a transition metal, the gap in r²SCAN can be too wide as well as too narrow."], "structure": {"cell": {"a": 6.025}, "sites": [["Ta", "4a", 0, 0, 0], ["Fe", "4c", 0.25, 0.25, 0.25], ["Ru", "4d", 0.75, 0.75, 0.75], ["Ga", "4b", 0.5, 0.5, 0.5]], "relaxed_in": "r²SCAN", "starting_structure": "a calculated one from the Open Quantum Materials Database"}, "values": {"conductivity_W_per_m_K": 10, "isotopically_pure_conductivity_W_per_m_K": 10, "conductivity_in_100_nm_grains_W_per_m_K": 7.6, "frequency_below_which_heat_is_carried_in_100_nm_grains_cm-1": {"50%": 114, "90%": 220}, "percent_of_heat_by_the_lowest_three_branches_in_100_nm_grains": 70, "lattice_thermal_diffusivity_mm2_per_s": 3.4, "isochoric_heat_capacity_MJ_per_m3_K": 2.97, "heat_carriers": {"median_free_path_nm": 21, "median_speed_km_per_s": 2.8, "median_lifetime_ps": 7.5, "percent_of_heat_capacity_that_carries_half_the_heat": 3.0}, "frequency_below_which_heat_is_carried_cm-1": {"50%": 103, "90%": 209}, "percent_of_heat_by_frequency_cm-1": {"0 to 25": 6, "25 to 50": 11, "50 to 75": 16, "75 to 100": 15, "100 to 125": 18, "125 to 150": 8, "150 to 175": 5, "175 to 200": 9, "200 to 225": 5, "225 to 250": 4, "over 250": 2}, "percent_of_heat_by_branch": {"1": 24, "2": 21, "3": 31, "4": 2, "5": 4, "6": 8, "7 to 12": 10}, "modes_that_carry_the_most_heat": [{"branch": 3, "at": "q = (1/15, 1/15, 1/15)", "equivalent_wavevectors": 8, "frequency_cm-1": 38, "speed_km_per_s": 5.8, "lifetime_ps": 28, "percent_of_heat": 3.0}, {"branch": 3, "at": "q = (1/5, 1/15, 1/15)", "equivalent_wavevectors": 24, "frequency_cm-1": 70, "speed_km_per_s": 5.5, "lifetime_ps": 15, "percent_of_heat": 3.0}, {"branch": 3, "at": "q = (2/15, 0, 0)", "equivalent_wavevectors": 6, "frequency_cm-1": 43, "speed_km_per_s": 5.6, "lifetime_ps": 33, "percent_of_heat": 2.4}, {"branch": 3, "at": "q = (2/15, 2/15, 0)", "equivalent_wavevectors": 12, "frequency_cm-1": 61, "speed_km_per_s": 5.6, "lifetime_ps": 20, "percent_of_heat": 2.4}, {"branch": 3, "at": "q = (1/3, 1/5, 1/15)", "equivalent_wavevectors": 48, "frequency_cm-1": 119, "speed_km_per_s": 4.5, "lifetime_ps": 7.5, "percent_of_heat": 1.9}, {"branch": 1, "at": "q = (1/15, 1/15, 1/15)", "equivalent_wavevectors": 8, "frequency_cm-1": 20, "speed_km_per_s": 3.2, "lifetime_ps": 53, "percent_of_heat": 1.7}, {"branch": 2, "at": "q = (1/15, 1/15, 1/15)", "equivalent_wavevectors": 8, "frequency_cm-1": 20, "speed_km_per_s": 3.2, "lifetime_ps": 53, "percent_of_heat": 1.7}, {"branch": 3, "at": "q = (1/5, 1/5, 1/15)", "equivalent_wavevectors": 24, "frequency_cm-1": 91, "speed_km_per_s": 5.2, "lifetime_ps": 9.7, "percent_of_heat": 1.7}], "heat_capacity_weighted_anharmonic_linewidth_percent_of_frequency": 0.69, "cubic_forces_at_classical_thermal_displacements_percent_of_harmonic": 14, "four_phonon_percent_of_heat_carrying_phonons_scattering": 10, "tunnelling_percent_of_conductivity": 1}, "ground_state": {"method": "r²SCAN", "program": "dft", "energy_above_hull_meV_per_atom": 66, "magnetic_order": "none"}, "notes_on_the_results": {"notes": ["The conductivity would be 15% higher without four-phonon scattering, and 4% lower in the relaxation-time approximation.", "Our own correction for the longest sound waves, which phono3py's mesh samples poorly, gives 6% of the conductivity.", "By the fitted force constants, the lowest optical mode at Γ is 182 cm⁻¹, with 52% of its kinetic energy on Ta and 32% on Ga; and the lowest mode of the waves that double the cell, at L, is 112 cm⁻¹, moving the atoms mostly across the wavevector, with 72% of its kinetic energy on Ta and 21% on Ru. A mode can be low because its atoms are heavy, so these shares needn't show which atom is held most loosely.", "A separate calculation of its harmonic spectrum, by frozen waves, found no imaginary mode at its own wavevectors."]}, "run_times": {"this_property": ["Drawing of randomly displaced supercells: 1 s on 4 vCPUs (AMD EPYC).", "r²SCAN single point, 80 runs: from 9 s (16 atoms, 96 k-points) to 39 s (32 atoms, 96 k-points) on 16 vCPUs (AMD EPYC), summing to 25 min.", "r²SCAN single point, 8 runs (16 atoms): from 24 s (4×4×4 k-mesh) to 27 s (72 k-points) on 4 vCPUs (AMD EPYC), summing to 3.3 min.", "phono3py and FourPhonon, phonon Boltzmann transport with three-phonon scattering and randomly sampled four-phonon processes, after a fit of force constants to given forces (4 atoms, 3,375 three-phonon q-points): 89 s on 16 vCPUs (AMD EPYC).", "Together these used 7.3 vCPU-hours."]}}